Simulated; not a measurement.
{"formula": "SrAl2O4", "space_group": "P6_3", "property": "spin–orbit splittings at the band edges", "method": {"name": "r²SCAN with spin–orbit coupling", "program": "dft", "known_error": "In our tests on 11 semiconductors with no atom heavier than tellurium, r²SCAN's split-off energies were typically 5% under the measured ones (in Carrier and Wei, arXiv:cond-mat/0403409), while its gaps are usually too narrow, and its spin splittings have had only one test against measurement (Sakano et al., arXiv:1205.3005)."}, "notes": ["The bands, and so the gap, were made self-consistent with spin–orbit coupling, with no atom moved.", "The remaining notes are on the crystal's structure and ground state.", "A real form can lie above another if it is made at high pressure or temperature. DFT can also misrank two forms, as r²SCAN puts rutile above anatase, and hcp Co above bcc.", "The gap in r²SCAN is typically 20 to 30% too narrow, by our tests."], "caution": "The crystal's structure or ground state is in some doubt; see the notes after the results.", "structure": {"cell": {"a": 8.903, "c": 8.402}, "sites": [["Sr", "2a", 0, 0, 0], ["Sr", "2b", "1/3", "2/3", 0.0166], ["Sr", "2b", "1/3", "2/3", 0.4787], ["Al", "6c", 0.016, 0.3392, 0.3125], ["Al", "6c", 0.02, 0.3364, 0.7049], ["O", "6c", 0.0937, 0.5515, 0.2401], ["O", "6c", 0.0945, 0.3676, 0.5083], ["O", "6c", 0.1112, 0.2309, 0.2207], ["O", "6c", 0.2083, 0.4183, 0.8214]], "relaxed_in": "r²SCAN", "starting_structure": "a calculated one from the Materials Project"}, "values": {"r²SCAN_gap_without_the_coupling_eV": 4.8, "r²SCAN_gap_with_the_coupling_eV": 4.8, "valence_top_at": "Γ", "conduction_bottom_at": "Γ", "valence_spin_splitting_meV": 0, "valence_spin_splitting_coefficient_α_eV_Å": "under 0.05", "conduction_spin_splitting_meV": 0, "conduction_spin_splitting_coefficient_α_eV_Å": "under 0.05"}, "measured": ["Measured on SrAl2O4 (P21): band gap 6.5 eV.", "Measured on SrAl2O4 (P21): optical gap 6.5 eV (onset of fundamental absorption in VUV spectra)."], "ground_state": {"method": "r²SCAN", "program": "dft", "energy_above_hull_meV_per_atom": 7, "magnetic_order": "none"}, "notes_on_the_results": {"notes": ["Without the coupling, neither edge is a threefold level that lies clear of the other bands, so no split-off energy is given.", "Spins at the valence edge: the band's two branches lie within 1 meV of each other. Near Γ they have no splitting that is linear in k, or one with a coefficient under 0.05 eV Å.", "Spins at the conduction edge: the band's two branches lie within 1 meV of each other. Near Γ they have no splitting that is linear in k, or one with a coefficient under 0.05 eV Å.", "The remaining notes are on the crystal's structure and ground state.", "The crystal lies 7 meV per atom above another structure of this formula, a measured one (COD 2002284) in space group P2_1."]}, "run_times": {"this_property": ["r²SCAN+SOC single point with band energies (42 atoms, 3×3×3 k-mesh, with a search for the band edges): 14 min on 16 vCPUs (AMD EPYC)."]}}